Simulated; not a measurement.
{"formula": "SnReO4Cl", "space_group": "Pmn2_1", "property": "band gap", "method": {"name": "HSE06, without phonons or spin–orbit coupling, but for the values that name the coupling", "program": "dft", "known_error": "In our tests on 25 oxides of early transition metals to which it gave 2 to 4 eV, HSE06 missed the measured gap, mostly an edge of absorption, by 0.4 eV on average, and was usually too wide."}, "notes": ["The change that spin–orbit coupling makes to the gap is from HSE06 made self-consistent with it.", "Coordinates of k are in the reciprocal axes of the conventional cell."], "values": {"band_gap_eV": 3.61, "gap_type": "direct", "valence_top_at": "zone-boundary point k = (0.5, 0, 0.5)", "conduction_bottom_at": "zone-boundary point k = (0.5, 0, 0.5)", "least_direct_gap_eV": 3.61, "band_gap_with_spin_orbit_eV": 3.55, "least_direct_gap_with_spin_orbit_eV": 3.55}, "structure": {"cell": {"a": 5.675, "b": 9.383, "c": 4.524}, "sites": [["Sn", "2a", 0, 0.1755, 0], ["Re", "2a", 0, 0.6343, 0.0558], ["O", "2a", 0, 0.4599, 0.1705], ["O", "2a", 0, 0.6312, 0.6783], ["O", "4b", 0.2555, 0.7229, 0.1685], ["Cl", "2a", 0, 0.9629, 0.6349]], "relaxed_in": "r²SCAN+rVV10", "starting_structure": "a calculated one, made by putting other elements into a structure from the Materials Project or the Crystallography Open Database and relaxing it with the learned potential PET-OMat"}, "ground_state": {"method": "r²SCAN+rVV10", "program": "dft", "energy_above_hull_meV_per_atom": 97, "band_gap_eV": 2.95, "band_gap_with_spin_orbit_eV": 2.88, "magnetic_order": "none"}, "run_times": {"this_property": ["HSE06 single point with band energies, 2 runs (14 atoms): 7 s (18 k-points, bands at 1 k-point) and 18 s (60 k-points, bands at 8 k-points) on 16 vCPUs (AMD EPYC).", "HSE06+SOC single point with band energies (14 atoms, 18 k-points, bands at 1 k-point): 2.0 min on 16 vCPUs (Intel Xeon).", "Together these used 39 vCPU-minutes."]}}